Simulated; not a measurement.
{"title": "H• breaking the Si–Ge back bond of (*Ge)₂(*GeH)SiH, from the Si side, on Si₀.₅Ge₀.₅(100)-(2×1), with one H on each dimer atom, at site 4", "sort": "a radical's attack on a back bond", "process": "chemical etching, by neutral molecules or atoms in a vacuum, with no ions, light or solvent", "equation": "(*Ge)₂(*GeH)SiH + H(g) → (*Ge)(*GeH)SiH₂ + *Ge•", "notation": "A star marks an atom that is bound to the rest of the solid, a dot a dangling bond, and (g) one molecule or atom in the gas.", "surface": "Si₀.₅Ge₀.₅(100)-(2×1), with one H on each dimer atom.", "molecules": ["H, hydrogen atom"], "series": [{"series": "A radical breaks one of a surface atom's bonds (the etchant: H; the surface: Si₀.₅Ge₀.₅(100)-(2×1), with one H on each dimer atom; the site: 4; the atom's end groups: H; the atom's bonds to the solid: 3; the atom that the radical attacks: the reacting one; the kind of bond: one to the solid)", "what_changes": "the bond", "here": "to *Ge (a back bond)"}, {"series": "A radical breaks one of a surface atom's bonds (the etchant: H; the atom's end groups: H; the atom's bonds to the solid: 3; the atom that the radical attacks: the reacting one; the kind of bond: one to the solid)", "what_changes": "the surface and its site, and where an atom has unlike bonds the one that breaks", "here": "Si₀.₅Ge₀.₅(100)-(2×1), with one H on each dimer atom; site 4; (*Ge)₂(*GeH)SiH; bond to *Ge (a back bond)"}, {"series": "A radical breaks one of a surface atom's bonds (the etchant: H; the surface: Si₀.₅Ge₀.₅(100)-(2×1), with one H on each dimer atom; the site: 4; the atom's end groups at first: H; the atom that the radical attacks: the reacting one; the kind of bond: one to the solid; the earlier steps' gas: H₂)", "what_changes": "the number of earlier steps on that atom, and where an atom has unlike bonds the one that breaks", "here": "0, (*Ge)₂(*GeH)SiH, bond to *Ge (a back bond)"}], "method": {"slab": "The slab was cut from the bulk crystal, with 7 atomic layers and an H-capped back. The lowest 2 layers and their H are held. For this record DFT relaxed all but the 32 held atoms of the slab's 80 (Ge₂₈Si₂₈H₂₄), in a periodic cell of 11.07 by 11.07 Å at 90° (1.22 nm²) that is 25 Å high. The cell's sides and the held atoms' places were set beforehand, with our DFT code, another plane-wave PAW code.", "dft": "Plane-wave PAW DFT in VASP 6.6.1, with a cutoff of 500 eV, a 2×2 mesh of k-points shifted from Γ by 0.5 and 0.5 of a step, Gaussian smearing of 0.01 eV and a dipole correction. Each gas is one molecule in a box, at the same cutoff. The PAW datasets are VASP's Ge_GW, Ge_d, H_GW and Si, whose projectors are applied in real space on slabs. Of an element's two, the one with the d shell as valence is for its atoms in the bonds that the search named, those that leave, those bound to N, O or F before the step, and a gas's. Structures were converged on r²SCAN+rVV10's own forces, to 0.03 eV/Å unless a doubt says otherwise, by our optimiser, in which a learned potential only chooses the next point. Each energy is then a single point from a fresh start, with its total moment held at a whole number. Where a closed shell on a slab had orbitals that polarise easily, or a narrow gap, a start with opposed moments was tried too, and a triplet if that won, if the gap was narrow or, in r²SCAN+rVV10, if one atom had filled and empty levels close together. A molecule with a small gap was tried at other total moments. Other methods began from r²SCAN+rVV10's moments, and on a slab kept an open shell's total. The lowest state is given, and that search can miss a lower one. The values in HSE06-D3(BJ), rev-vdW-DF2 and RPBE are such single points on r²SCAN+rVV10's structures, and not those methods' own minima or saddles. RPBE has no dispersion term, so can put a state that dispersion binds, as it does a large adsorbed molecule, far too high. Short launches in RPBE start each run, seed its spins, and print the charges of r²SCAN+rVV10's orbitals, which they then hold still. Their energies and forces, of which VASP can warn, aren't used. HSE06's exact exchange is on VASP's coarser grid (PRECFOCK = Fast), which by an estimate puts about 1% of such cases off by 0.02 to 0.05 eV, or over 10% of a small value.", "search": "Paths were searched with the potential PET-MAD (PET-MAD-S 1.6, learned from r²SCAN without spin), with D3(BJ) added. From 2 choices of reacting atoms it relaxed 98 poses with the bonds half made, tried to climb from 7 of them to saddles, and drove the bonds from 10 other starts, and found 6 paths, repeats included. One of the lowest paths was then tried in DFT. A lower path, or another reaction altogether, may exist. Any barrier between the gas and the path's start wasn't searched for in DFT. Beside those counts, a second search from 25 new starts, with another learned potential, offered DFT no further path. Paths that begin after some other reaction were refused. The lowest product was also sought by a second search, from new starts.", "clusters": "A value “on a cluster” is the slab's in HSE06-D3(BJ), plus the named method's less HSE06-D3(BJ)'s on H17Ge4Si5, which is cut from each structure around the reacting atoms, with H on its 12 cut bonds. A gas is its own cluster. Those runs are PySCF's, all-electron and scalar-relativistic (X2C), with density fitting and no counterpoise correction. The functionals are in x2c-TZVPPall with added diffuse functions, and the VV10 and rVV10 terms are evaluated on densities that were converged without them. Whatever the cluster leaves out, such as most of a molecule's binding by dispersion, stays the hybrid's. As a test of the cut, the change from r²SCAN+rVV10 to HSE06-D3(BJ) in the reaction energy differs by 0.00 eV between cluster and slab, or 0% of that value. In six steps of deposition, ωB97M-V's values on a cluster lay a mean 0.07 eV (6%) from its values on the whole slab in our DFT code, mostly binding more, and 0.19 eV (25%) for one adsorption.", "zero_point_terms": "They are harmonic, from the vibrations of 11 atoms at and around the reacting bonds, with all the others held. DFT's are from central differences of 0.03 Å, which soften the turning of an X–H, so that a free H₂'s or HF's reads up to about 200i cm⁻¹. "}, "known_errors": ["For five abstractions of H from silanes and germane by H or Br atoms in the gas, whose measured activation energies are 0.03 to 0.22 eV, r²SCAN+rVV10 and HSE06-D3(BJ) gave no barrier, and CCSD(T) on r²SCAN+rVV10's paths was 67% too low, so all missed our mark. The highest step of one atom's removal didn't predict the measured activation energies of eight whole etches of Si and SiO₂, and missed our mark. Three of those, all by halogens or their atoms, had a stage for which no path to a stable product was found, and the other five were off by 0.8 eV on average (about 80%). These checks, and any counts of repeated searches, are from calculations in our DFT code, another code. The quickest 26 of 28 steps that were searched afresh in both codes had the same sort of outcome, though in one a search found only a part of the path. Their r²SCAN+rVV10 barriers and other energies differed by a mean 0.018 eV (under 2%), and by at most 0.05 eV but for two reaction energies (0.13 and 0.28 eV), whose searches probably found different products. The other 2 weren't compared.", "In a random 44 steps with a whole barrier, a harder search from another seed moved that by a mean 0.04 eV (3%), and lowered no highest saddle by over 0.05 eV, but in two it found only a barrier 0.3 or 0.5 eV (5 or 48%) higher. Of eight with a partial or stray path, it lowered one by 1.05 eV (75% of those barriers' mean). Of 11 with no barrier, it gave a saddle in one. ", "Energies are electronic ones, extrapolated to no smearing, with no zero-point, thermal or entropy terms and no spin–orbit coupling. They hold for this slab and coverage, and the slab's size wasn't varied for this case."], "doubts": ["Semilocal DFT spreads an unpaired electron too widely, which usually lowers a radical's barriers, and can remove them.", "The alloy is one random arrangement, with each layer half Ge and every dimer Si–Ge, whereas Ge gathers at a real face."], "reacting_bonds": {"mechanism_searched": "The radical binds to the reacting Si atom, and the bond parts. An attack on the bond's other atom is another step.", "site_and_mechanism": "directly", "bonds_to_form": ["Si53–H81"], "bonds_to_break": ["Si53–Ge45"]}, "outcome": "No barrier was found along this path. DFT followed it downhill to the reacted state. It starts 0.07 eV below the reactants apart, with the gas's nearest atom 2.4 Å from one of the surface's.", "values": [{"quantity": "barrier from the path's start to its end", "definition": "No saddle was found, in r²SCAN+rVV10. The other methods didn't test that.", "eV": {"r²SCAN+rVV10": 0.0}}, {"quantity": "reaction energy", "definition": "The energy of the path's end less that of the reactants apart. It's negative where the step releases energy. The product is the minimum in which this path ends, and may not be the lowest.", "eV": {"r²SCAN+rVV10": -1.2, "HSE06-D3(BJ)": -1.12, "rev-vdW-DF2": -1.33, "RPBE": -1.15, "ωB97M-V on a cluster": -1.23}, "agreement": "The slab's 3 methods with dispersion agree on the sign, and span 0.21 eV, or 17% of r²SCAN+rVV10's value. RPBE, without dispersion, has the same sign as r²SCAN+rVV10.", "zero_point_term_to_add_eV": {"r²SCAN+rVV10": 0.19}}], "notes": ["A separate search over sites and conformers found no product of this equation alone that lies more than 0.05 eV below this path's."], "states": {"about": "All of these are r²SCAN+rVV10's, unless a key names another method. An atom's number is its place in the cell, and a bonded neighbour is any atom within about 1.3 times the sum of the covalent radii, which at a saddle can be a mere contact. Energies count from the surface before the step, with any arriving gas far away. Stiff vibrations are the harmonic ones above 1300 cm⁻¹, of the atoms around the reacting bonds alone. An atom's moment is that within its Voronoi cell. A slab's gap and edges are those of the whole thin slab at its k-points, surface states and underside included, so they aren't the material's own. Those points omit Γ, so they can overstate even the slab's gap, and serve only to compare states. The dipole is the whole cell's, and is positive where its positive end is on top. Bader's charges are left out where their basins were doubtful, and on a slab with covalent bonds between like atoms, where their signs can mislead. Hirshfeld's are on another scale, and are usually several times smaller. ", "in_order": [{"state": "the surface before the step", "is": "a minimum", "lengths_Å": {"Si53–Ge45": 2.39}, "stiff_vibrations_per_cm": [2078, 2085, 2160], "bonded_neighbours_Å": {"Ge45": "Si53 2.39, Si37 2.40, Si40 2.44, Ge52 2.45", "Si53": "H77 1.49, Ge46 2.38, Ge45 2.39, Ge50 2.45"}, "hirshfeld_charges_e": {"Ge45": -0.01, "Si53": 0.08}, "gap_eV": {"r²SCAN+rVV10": 1.68, "HSE06-D3(BJ)": 2.07}, "band_edges_from_the_vacuum_eV": {"r²SCAN+rVV10": {"highest_filled": -5.06, "lowest_empty": -3.38}, "HSE06-D3(BJ)": {"highest_filled": -5.27, "lowest_empty": -3.2}}, "dipole_e_Å": 0.01}, {"state": "the arriving gas", "is": "an atom of H", "bonded_neighbours_Å": {"H81": "none"}, "hirshfeld_charges_e": {"H81": 0.0}, "moments_muB": {"molecule": 1.0, "H81": 1.0}}, {"state": "the path's start", "is": "no minimum, but the point from which DFT's free relaxation began, as the potential's search placed it", "energy_eV": -0.07, "lengths_Å": {"Si53–H81": 3.31, "Si53–Ge45": 2.39}}, {"state": "the path's end", "is": "a minimum", "energy_eV": -1.2, "lengths_Å": {"Si53–H81": 1.5, "Si53–Ge45": 3.32}, "stiff_vibrations_per_cm": [2075, 2080, 2122, 2185], "bonded_neighbours_Å": {"Ge45": "Si37 2.38, Si40 2.41, Ge52 2.45", "Si53": "H77 1.49, H81 1.50, Ge50 2.42, Ge46 2.43", "H81": "Si53 1.50"}, "hirshfeld_charges_e": {"Ge45": 0.01, "Si53": 0.13, "H81": -0.08}, "moments_muB": {"cell": 1.0, "Ge45": 0.51}, "gap_eV": {"r²SCAN+rVV10": 0.62, "HSE06-D3(BJ)": 0.96}, "dipole_e_Å": -0.03}]}, "structures": {"about": "Positions in Å of the reacting groups and the atoms that hold them, with the vacuum along +z. The minima and saddles are r²SCAN+rVV10's. The slab is periodic in its plane, so two bonded atoms may be printed a cell apart.", "the path's start": "Si37 8.28 5.54 12.37; Si40 11.11 2.76 12.59; Ge45 9.63 4.23 13.86; Ge46 12.36 6.99 13.94; Ge50 8.80 7.78 15.14; Ge52 7.78 3.32 15.18; Si53 10.52 6.04 15.14; H77 10.87 5.64 16.53; H81 11.01 7.45 18.09", "the path's end": "Si37 8.31 5.56 12.37; Si40 11.12 2.73 12.54; Ge45 9.65 4.18 13.78; Ge46 12.29 6.97 14.02; Ge50 8.70 7.93 15.20; Ge52 7.81 3.34 15.16; Si53 10.66 6.63 15.79; H77 10.42 5.28 16.36; H81 11.24 7.44 16.91"}, "run_times": ["search for the step's paths with the learned potential PET-MAD and D3(BJ) (81 atoms): 824 s on 16 vCPUs (Intel Xeon).", "starts for a second search with the learned potential PET-MAD and D3(BJ) (81 atoms): 152 s on 8 vCPUs (AMD EPYC).", "searches for saddles and their ends with a learned potential, and not DFT (81 atoms): 53 s on one shared H100.", "search for the lowest product with the learned potential PET-MAD and D3(BJ) (81 atoms): 185 s on 16 vCPUs (AMD EPYC).", "first guesses at the step's saddles with the learned potential PET-MAD and D3(BJ) (81 atoms): 183 s on 16 vCPUs (AMD EPYC).", "relaxations with a learned potential, and not DFT (81 atoms): 14 s on one shared H100.", "checks of the proposed structures with the learned potential PET-MAD and D3(BJ) (81 atoms): 17 s on 8 vCPUs (AMD EPYC).", "single points of a molecule or a capped cluster in HSE06-D3(BJ), ωB97M-V, r²SCAN+rVV10, in a triple-zeta basis, in PySCF, 2 runs (25 to 26 atoms): 305 to 1,066 s each on 16 vCPUs (AMD EPYC).", "single points of a molecule or a capped cluster in HSE06-D3(BJ), ωB97M-V, r²SCAN+rVV10, in a triple-zeta basis, in PySCF (1 atoms): 7 s on 8 vCPUs (Intel Xeon)."]}